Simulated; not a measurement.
{"film": "amorphous In–Zn oxide (In:Zn = 1:2)", "defect": "one added H", "method": "Plane-wave PAW DFT in VASP 6.6.1, with the potentials In_d, Ga_d_GW, Zn, O and H, at 450 eV, in a periodic amorphous cell of about 72 metal atoms, made self-consistent at the one k-point (¼, ¼, ¼). Each run begins with a rough one in PBEsol, which in a charged cell gives a BRMIX warning, as it starts from neutral atoms. Every run is a single point at a structure that r²SCAN relaxed in our DFT code, in a cell that a learned potential had quenched. A defect's structure is a minimum from a search about one site. It needn't be the lowest there, nor its charge the stable one. The cell has one defect for about 100 O, and a uniform background cancels any charge. Its O are matched to the perfect film's by the least movement, which also names any vacant site, and a distance from the defect is from the nearest of that site and its H. r²SCAN and LAK are meta-GGAs, and HSE06 is a screened hybrid. A shift is a core electron's binding energy, as XPS sees it, less its element's mean in the perfect cell. An initial-state shift has no hole, and is that of the depth of r²SCAN's 1s level, for the metals too. A shift with the hole comes from the cost in total energy of taking an electron from one atom's O 1s, In 3d, Ga 2p or Zn 2p shell and out of the cell, while the valence electrons relax, without spin, and the atoms and the other core electrons are held. That cost less the 1s level's depth is set against its mean over eight O, or two atoms of that metal, drawn at random from the perfect cell, and the difference is added to the initial-state shift. A defect's cell is aligned with the perfect one on the levels of the half of the atoms that lie furthest from the defect. The atoms described are any hydroxyl's O, the nearest metal to any H on metal and, where electrons are trapped, the nearby metal or pair of metals whose spheres gain most s electrons in r²SCAN. Beside an H, those must also match the metals that hold the electrons in our DFT code. If that leaves no O or no metal, the most changed one is added, which is that within 4 Å whose 1s level the defect moves most, up or down. In, Ga and Zn count as bonded to O within 2.65, 2.35 and 2.5 Å, and to H within 2.45, 2.2 and 2.25, and H to O within 1.3.", "film's_making": "The film is modelled by 7 cubic, periodic and stoichiometric cells of 156 atoms, with no surface and no hydrogen of their own. A learned potential cooled each from a melt, at 10 K/ps from 1,900 to 700 K, at no pressure. 1 more of this film's cells was dropped for beginning to crystallise. r²SCAN relaxed the cells to zero pressure, though a cube keeps a shear stress of about 1 GPa, and aged them: it put a vacancy (neutral, and +2) or a proton at each O, or a hydride beside each metal atom, relaxed, undid that and relaxed again, and kept any form that was over 0.04 eV lower with no O–O or metal–metal bond. A wider search can still find lower ones. A sputtered or ALD film isn't made so, and its structure may differ.", "known_errors": "An initial-state shift can have the wrong sign beside a defect: in our first 450 or so defects, r²SCAN's hole added 0.4 to 1.0 eV at a hydroxyl, and took 0.3 to 1.0 eV from a metal with trapped electrons, 0.2 ± 0.1 from a hydride's metal and 0.1 ± 0.2 from an O beside a vacancy. Beside a charged defect that was alone, with no free carriers, the shifts would be roughly 0.2 eV higher for each positive charge and lower for each negative one, which can be 100% of them, and that isn't added. The few drawn atoms leave the zero of the shifts with a hole unsure by about 0.04 eV, or 8% of a shift of 0.5 eV. In five defects' cells, a cutoff of 600 eV or four k-points moved r²SCAN's shifts by at most 0.01 eV, or 2% of their mean size. Between gases, such shifts were within about 5% of those of PySCF with all electrons, though each metal had only two or three gases. No larger cell was tried, and no second code has repeated a film.", "lab_check": "Against hydroxyls' measured O 1s shifts in eight crystalline hydroxides and oxyhydroxides, r²SCAN's were 14% (0.16 eV) off on average, mostly too small, which passes our bar of 25%. LAK's and HSE06's were 12% off. In amorphous InGaZnO₄, ZnGa₂O₄ and ZnAl₂O₄, seven separations of O 1s from a metal's line, less the same in that metal's own oxide, were 92% (0.23 eV) off in r²SCAN, which misses that bar, though the sources themselves scatter by 0.1 to 0.3 eV. The shifts of metal–metal bonds in GaSe and InSe had the right sign and were 33% too small, but are too few for a test. No shift at a vacancy or a hydride was checked.", "series": "XPS shifts: added H atoms in amorphous In–Zn oxide (In:Zn = 1:2)", "cell": {"name": "cell 7, site 91", "atoms_with_no_defect": "In24 Zn48 O84", "side_Å": 12.44, "film's_density_g/cm³": 6.17}, "charge": "+1", "hydrogen_is": "a hydroxyl", "atoms_within_4_Å_of_the_defect_or_described_below,_by_their_numbers_in_this_cell,_xyz_in_Å": "H 156: 0.00 0.00 0.00; O 131: -0.18 -0.11 0.95; Zn 37: 0.64 -1.95 1.29; O 114: 1.44 -0.25 -1.95; Zn 27: -0.98 0.24 -2.32; Zn 61: -2.10 0.69 1.30; O 89: 1.94 1.78 0.11; Zn 46: 2.68 -0.02 -0.27; In 12: 0.84 1.71 1.91; O 150: -0.57 2.18 -1.63; Zn 41: 1.33 1.71 -1.76; O 91: 0.06 -3.05 -0.22; O 139: 2.53 -1.46 1.03; O 145: -2.89 -1.22 0.35; O 92: -1.14 -1.81 -2.41; In 1: 0.90 -2.47 -2.11; O 90: -1.18 2.48 1.96; O 109: -2.85 0.70 -1.97; In 9: -2.07 -2.90 -0.74; Zn 36: -2.45 2.44 -1.12; O 94: -0.08 0.72 3.62; O 155: -3.38 2.06 0.59", "atoms": [{"line": "O 1s of atom 131", "is": "a hydroxyl's O", "neighbours_(and_how_many_O_each_metal_has)": "Zn at 2.05 Å (4 O), Zn at 2.10 Å (5 O), In at 2.30 Å (6 O); H at 0.969 Å", "from_the_defect_Å": 0.97, "in_the_perfect_film": "Zn at 1.92 Å (4 O), Zn at 1.94 Å (4 O), In at 2.15 Å (6 O)", "moved_from_there_Å": 0.11, "initial-state_shift_in_r²SCAN_eV": 1.2, "of_which_the_change_from_the_perfect_film_eV": 1.69, "shift_with_the_hole_eV": {"r²SCAN": 1.99, "LAK": 2.17, "HSE06": 2.03}}, {"line": "Zn 2p of atom 37", "is": "the most changed metal within 4 Å", "neighbours": "O at 1.93, 1.96, 1.97 and 2.05 Å; nearest metal Zn at 3.08 Å", "from_the_defect_Å": 2.43, "in_the_perfect_film": "O at 1.94, 2.00, 2.01 and 2.01 Å; nearest metal Zn at 3.11 Å", "moved_from_there_Å": 0.22, "initial-state_shift_in_r²SCAN_eV": 0.05, "of_which_the_change_from_the_perfect_film_eV": 0.29, "shift_with_the_hole_eV": {"r²SCAN": 0.14, "LAK": 0.16, "HSE06": 0.15}}], "other_atoms_within_4_Å": {"columns": "the atom (and its neighbours), its distance from the defect in Å, its initial-state shift in r²SCAN, and the change in that from the perfect film, in eV", "rows": ["O 114 (InZn4) 2.44 0.25 0.12", "Zn 27 (5 O) 2.53 -0.02 0.14", "Zn 61 (5 O, was 4 O) 2.56 -0.11 0.07", "O 89 (InZn3) 2.63 0.15 0.18", "Zn 46 (4 O) 2.69 0.01 0.13", "In 12 (6 O) 2.69 0.27 0.21", "O 150 (Zn4) 2.78 -0.26 0.15", "Zn 41 (4 O) 2.79 0.27 0.18", "O 91 (In3Zn) 3.06 0.09 0.13", "O 139 (Zn4) 3.10 0.20 0.13", "O 145 (In2Zn2) 3.16 -0.15 -0.09", "O 92 (In3Zn) 3.23 -0.14 0.04", "In 1 (6 O) 3.37 -0.30 0.01", "O 90 (In2Zn2) 3.37 -0.54 0.09", "O 109 (InZn3) 3.54 0.05 0.00", "In 9 (6 O) 3.64 -0.10 0.01", "Zn 36 (4 O) 3.64 -0.19 0.01", "O 94 (In3Zn) 3.70 0.02 0.08", "O 155 (InZn3) 4.00 -0.02 -0.09"]}, "initial-state_shifts_in_r²SCAN_of_the_cell's_83_O_other_than_a_hydroxyl's": {"mean_change_from_the_perfect_film_of_the_11_within_4_Å_eV": 0.07, "greatest_eV": {"here": 0.56, "at_the_same_sites_in_the_perfect_film": 0.58}, "number_over_+0.8_eV": {"here": 0, "at_the_same_sites_in_the_perfect_film": 0}}, "rough_addition_to_the_shifts_beside_the_defect_if_it_were_alone,_with_no_background_or_free_carriers,_as_a_point_charge_in_the_film's_calculated_static_permittivity_eV": 0.19, "mean_seconds_for_one_hole_on_16_vCPUs,_with_the_last_two_starting_from_r²SCAN's_orbitals": {"the start in PBEsol": 219, "r²SCAN": 368, "LAK": 334, "HSE06": 1930}, "run_times": ["r²SCAN ground state, with core levels and field gradients, in VASP, 2 runs (156 to 157 atoms): 508 to 590 s each on 16 vCPUs (AMD EPYC, Intel Xeon).", "single points with a core hole in r²SCAN, then LAK, then HSE06, in VASP, 2 runs (157 atoms): 2,505 to 3,203 s each on 16 vCPUs (AMD EPYC, Intel Xeon).", "LAK ground state, with core levels and field gradients, in VASP (157 atoms): 794 s on 16 vCPUs (AMD EPYC).", "HSE06 ground state, with core levels and field gradients, in VASP (157 atoms): 3,315 s on 16 vCPUs (Intel Xeon)."]}